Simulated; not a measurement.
{"formula": "Na2MnCl5", "space_group": "Cmcm", "property": "magnetic ground state among collinear orders", "method": {"name": "r²SCAN+U+rVV10 (U = 1.7 eV on Mn)", "program": "dft", "known_error": "On oxides and halides with a U in our tests, it told rightly whether a magnet has a net moment or is an antiferromagnet in 158 of 184, missed measured ordered moments by 0.3 μB on average, and gave an order to 10 of 11 that really have none. Its competing phases and elements may have used any of our builds. Put on one zero, their energies agreed within 0.13 meV per atom in nine of ten, but about one magnetic run in fifty ended in another state."}, "notes": ["The moments are spins alone, and a site's is that within a sphere whose radius is about 0.4 of its atom's shortest bond.", "A label such as Cl2 counts that element's sites, in the structure's order.", "In our tests on five chlorides and bromides, the gap in r²SCAN with a U was up to 1.5 eV too narrow."], "caution": "Some of these results are doubtful; see the notes after them.", "values": {"magnetic_order": "antiferromagnetic", "kind_of_order_is_decided_in_this_method": true, "net_moment_μB_per_formula_unit": 0.0, "site_moments_μB": {"Mn": [3.75, -3.75], "Cl2": [0.04, -0.04], "Cl3": [0.04, -0.04]}, "list_of_orders": [{"order": "the ground state's order (spins opposed in all of the Mn–Mn pairs at 5.39 Å and half at 6.82 Å)", "energy_meV_per_magnetic_atom": -31}, {"order": "spins opposed in none of the Mn–Mn pairs at 5.39 Å and half at 6.82 Å", "energy_meV_per_magnetic_atom": -0.4}, {"order": "spins opposed in none of the Mn–Mn pairs at 5.39 Å and 1/4 at 6.82 Å", "energy_meV_per_magnetic_atom": -0.1}, {"order": "spins opposed in none of the Mn–Mn pairs at 5.39 Å and 3/4 at 6.82 Å", "energy_meV_per_magnetic_atom": -0.1}, {"order": "parallel spins", "energy_meV_per_magnetic_atom": 0}]}, "structure": {"cell": {"a": 5.394, "b": 12.545, "c": 12.092}, "sites": [["Na", "8f", 0, 0.1633, 0.0771], ["Mn", "4c", 0, 0.8145, 0.25], ["Cl", "4c", 0, 0.3, 0.25], ["Cl", "8f", 0, 0.0561, 0.6188], ["Cl", "8f", 0, 0.3146, 0.61]], "relaxed_in": "r²SCAN+U+rVV10 (U = 1.7 eV on Mn)", "starting_structure": "a calculated one from the Alexandria database"}, "ground_state": {"method": "r²SCAN+U+rVV10", "program": "dft", "energy_above_hull_meV_per_atom": 36}, "notes_on_the_results": {"notes": ["By their coarse meshes of k-points, the list's energies can be several meV off.", "Spins are opposed in all of the Mn–Mn pairs at 5.39 Å and in half at 6.82 Å. The spins form (110) layers 1.8 to 3.1 Å apart, two up and two down. The pairs that Cl bridges at over 140° are Mn–Cl–Mn at 5.39 Å (172°), all opposed.", "This is the lowest state found from seven collinear starts. The list's distances and energies, per Mn, are from rougher runs with fewer k-points, on the structure relaxed from parallel spins. With the full k-points, and relaxed only where that promised a gain, this state lies 31 meV per Mn below parallel spins. Relaxing this order promised next to no gain, so its structure is the one to which the parallel start relaxed. The list leaves out further states, from +0.1 up.", "The electrons with a U may settle in several states, and this is the lowest that a search found in this cell."]}}